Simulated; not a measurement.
{"formula": "Mg5Pd4Al", "space_group": "P4/mmm", "property": "optical response and colour of a metal", "method": {"name": "r²SCAN", "program": "dft", "known_error": "In our tests on 21 metals, its reflectance near 633 nm missed the measured one by 4 percentage points in the median, but by 19 to 28 in copper, TiN and AuAl₂, and in an earlier test by 38 in VN."}, "notes": ["The spectrum is that of independent particles, without local fields or spin–orbit coupling. The free electrons' damping isn't calculated, but taken as 0.1 eV. The transitions between bands are smeared by 0.1 eV, and their lifetimes, which would smooth peaks and dips, are left out.", "A reflectance is a flat surface's at normal incidence, and the colour is that of its mirror reflection in daylight. They and ε are means over polarisations. The film is free-standing and has that mean ε, and the sunlight is AM1.5G. The sphere is far smaller than the wavelength, and a value for a range is a mean over photon energy.", "The lowest plasmon is taken as the first energy at which ε₁ rises through zero with an ε₂ under 2, or under 5 if that zero is sharp. The strongest peak of energy loss can lie far higher."], "caution": "The crystal's structure or ground state is in some doubt; see the notes after the results.", "structure": {"cell": {"a": 3.202, "c": 15.872}, "sites": [["Mg", "1a", 0, 0, 0], ["Mg", "2g", 0, 0, 0.1943], ["Mg", "2g", 0, 0, 0.3857], ["Pd", "2h", 0.5, 0.5, 0.0969], ["Pd", "2h", 0.5, 0.5, 0.294], ["Al", "1d", 0.5, 0.5, 0.5]], "relaxed_in": "r²SCAN", "starting_structure": "a calculated one from the Alexandria database"}, "values": {"unscreened_plasma_energy_of_free_electrons_eV": 6.06, "least_unscreened_plasma_energy_over_polarisations_eV": 5.68, "polarisation_of_plasmon_and_onset": "none, as they are those of the mean ε", "lowest_plasmon_eV": 7.94, "interband_onset_eV": null, "reflectance_percent": {"450 nm": 65, "550 nm": 71, "633 nm": 73, "650 nm": 74}, "permittivity_at_633_nm": {"ε1": -14, "ε2": 13}, "interband_ε2": {"0.5 eV": 104, "0.75 eV": 46, "1 eV": 31, "1.25 eV": 23, "1.5 eV": 18, "2 eV": 13, "3 eV": 7.7, "5 eV": 3.6}, "plasmonic_quality_−ε1/ε2_at_633_nm": 1.1, "colour_CIELAB": {"L*": 87, "a*": 1, "b*": 4, "C*": 4}, "sunlight_absorbed_by_an_opaque_piece_percent": 24, "daylight_through_a_10_nm_film_percent": 31, "width_of_hyperbolic_range_eV": 0.0, "absorption_of_a_small_sphere_in_water_um2_per_um3": {"400 to 700 nm": 20, "700 to 1350 nm": 3.0}, "mean_interband_ε2_from_800_to_2500_nm": 38}, "ground_state": {"method": "r²SCAN", "program": "dft", "energy_above_hull_meV_per_atom": 94, "magnetic_order": "none"}, "notes_on_the_results": {"notes": ["The free electrons' plasma energy is 6.06 eV (6.2 across c and 5.7 along c). With the transitions between bands, the lowest plasmon lies at 7.94 eV, where the mean ε₁ rises through zero and ε₂, with the free electrons' part, is 1.7. By axis, the lowest plasmons are: 7.89 eV across c and none under 8 eV along c.", "The mean ε₂ of the transitions between bands is already over 1 at 0.3 eV, the lowest energy that is looked at, so no onset is given. A clear window, in which it stays under 1 just above the plasmon, is looked for only where the plasmon lies under 5 eV.", "At 633 nm, depending on the polarisation, it reflects 76% across c and 68% along c, a contrast of 8 points.", "The absorption of a small sphere of it in water has no strong, clear peak between 0.5 and 5 eV, but rises to 137 μm² per μm³ by 5 eV. The sphere's plasmon needs ε₁ near −3.5 and a small ε₂.", "From 7.90 eV to 8 eV, the highest that is looked at, ε₁ is negative for one polarisation and positive for another. But to count as hyperbolic it has to be larger in size than ε₂ in both, and no such range is 0.05 eV wide. Within that stretch it comes nearest at 7.97 eV, where ε is 0.08 + 1.7i across c and −0.08 + 1.7i along c.", "The remaining notes are on the crystal's structure and ground state.", "The crystal's relaxation moved far from the starting structure."]}, "run_times": {"this_property": ["r²SCAN single point with independent-particle optics (10 atoms, 392 k-points, 135 bands, k·p interpolation between the k-points): 46 s on 4 vCPUs (AMD EPYC)."]}}